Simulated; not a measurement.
{"formula": "BeSiAsP", "space_group": "Cc", "property": "spontaneous polarisation and its reversal", "method": {"name": "r²SCAN, with a search for a non-polar structure from which the Berry phase could be followed, at 0 K", "program": "The DFT code, with our own scripts for that search", "known_error": "The error of these figures isn't known, since our tests against measurement counted no such run."}, "notes": ["Of three far references that were found, DFT was given only the two that a learned potential, PET-OMat, chose after relaxing each itself. No value here is the potential's.", "The search can miss a real ferroelectric, as in our tests it did NaNO₂, which reverses by turning its groups.", "The remaining notes are on the crystal's structure and ground state.", "The gap in r²SCAN is typically 20 to 30% too narrow, by our tests."], "caution": "Some of these results are doubtful; see the notes after them.", "values": {"spontaneous_polarisation_μC_per_cm2": null, "switching_barrier_upper_bound_meV_per_atom": null, "polar_well_depth_upper_bound_meV_per_atom": null, "ideal_switching_field_upper_bound_MV_per_cm": null}, "structure": {"cell": {"a": 7.39, "b": 7.39, "c": 6.372, "beta": 125.22}, "sites": [["Be", "4a", 0, 0.133, 0], ["Si", "4a", 0.0134, 0.3807, 0.4999], ["As", "4a", 0.1241, 0.1164, 0.7501], ["P", "4a", 0.1392, 0.3685, 0.2499]], "relaxed_in": "r²SCAN", "starting_structure": "a calculated one from the Open Quantum Materials Database"}, "ground_state": {"method": "r²SCAN", "program": "dft", "energy_above_hull_meV_per_atom": 4, "magnetic_order": "none"}, "notes_on_the_results": {"notes": ["This run failed a check, so its figures are only in these notes, as calculated, and aren't given as values. The non-polar structure that was found is so distant that, without a firm path to it, it says little of the polar well.", "No polarisation or barrier is given. The reference is a non-polar structure halfway to the reversed crystal, but it has no gap, or one under 0.15 eV, in r²SCAN (whose gaps are usually too narrow). Each atom is taken straight to a nearby place of its kind in the reversed copy, so routes on which a group turns far, and most on which layers slide, aren't tried.", "Relaxed with its symmetry held, the reference has space group C2/c, and came out 896 meV per atom above the crystal.", "With its own axes and origin, it has a = 6.812 Å, b = 8.547 Å, c = 6.579 Å and beta = 102.51°, with Be at 4e (0, 0.8359, 0.25), Si at 4e (0, 0.1907, 0.25), As at 4c (0.25, 0.25, 0) and P at 4a (0, 0, 0).", "The reference lies so high that it says little of how firmly the crystal is polar, and no depth is given for the polar well.", "The search found only far references, which take a large shear, or a shift of over 1.2 Å for some atom or 0.56 Å as a root mean square. A real crystal may well not switch by so long a route."]}, "run_times": {"this_property": ["The learned potential PET-OMat, screening of polarisation-switching paths (8 atoms, 3 paths): 20 s on 4 vCPUs (AMD EPYC).", "r²SCAN relaxation, 7 runs (8 atoms): from 11 s (280 k-points, 7 steps) to 23 s (72 k-points, 26 steps) on 16 vCPUs (AMD EPYC), summing to 1.9 min.", "r²SCAN relaxation (8 atoms, 75 k-points, 18 steps): 37 s on 4 vCPUs (AMD EPYC).", "r²SCAN single point, 2 runs (8 atoms): 8 s (672 k-points) and 9 s (512 k-points) on 16 vCPUs (AMD EPYC).", "Together these used 38 vCPU-minutes."]}}